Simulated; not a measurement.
{"formula": "Li2Rh2US6", "space_group": "C2/m", "property": "band gap", "method": {"name": "HSE06, without phonons or spin–orbit coupling", "program": "dft", "known_error": "We have no test on such magnets, and in our tests on four magnetic dioxides of actinides HSE06 missed the measured gap by 0.3 eV on average."}, "notes": ["Whether the gap is direct is judged in the zone of the magnetic cell, which is twice as large as the crystal's primitive cell and folds its bands.", "HSE06 with spin–orbit coupling isn't set up here for magnets.", "Spin–orbit coupling, which is left out, splits a partly filled f shell, and may change this gap markedly.", "The remaining notes are on the crystal's structure and ground state.", "A partly filled 5f shell has several states in r²SCAN, and a calculation can end in one that is up to 0.1 eV per atom above the lowest, with another gap and another ranking of the magnetic orders.", "The ground state's moments on uranium are the spins alone, without the orbital moments that spin–orbit coupling brings. The real moments on uranium, and their order, may be quite different, or they may vanish.", "r²SCAN puts the filled 5f levels of uranium too high and the empty ones too low, so the real gap may be much wider than r²SCAN's.", "The ground state's two gaps alone don't show whether spin–orbit coupling has inverted the bands.", "r²SCAN can choose the wrong magnetic order, or give one to a crystal that really has none."], "structure": {"cell": {"a": 6.029, "b": 10.755, "c": 6.587, "beta": 108.33}, "sites": [["Li", "4g", 0, 0.163, 0], ["Rh", "4h", 0, 0.3345, 0.5], ["U", "2c", 0, 0, 0.5], ["S", "4i", 0.2869, 0, 0.2668], ["S", "8j", 0.2427, 0.3135, 0.2727]], "relaxed_in": "r²SCAN", "starting_structure": "a calculated one from the Alexandria database"}, "values": {"band_gap_eV": 1.79, "gap_type": "indirect, but nearly direct", "least_direct_gap_eV": 1.81, "band_gap_with_spin_orbit_eV": null}, "ground_state": {"method": "r²SCAN", "program": "dft", "energy_above_hull_meV_per_atom": 15, "band_gap_eV": 0.35, "band_gap_with_spin_orbit_eV": 0.27, "magnetic_order": "antiferromagnetic"}, "run_times": {"this_property": ["HSE06 single point with band energies, 2 runs (22 atoms, 18 k-points, bands at 9 k-points, spin-polarised): 20 to 24 min each on 16 vCPUs (Intel Xeon).", "PBEsol+U single point, 2 runs (22 atoms, 8 k-points, spin-polarised): 28 s to 4.8 min each on 4 vCPUs (Intel Xeon).", "PBEsol+U search for the lowest filling of the orbitals (22 atoms, 8 k-points, spin-polarised, light settings): 5.4 min on 4 vCPUs (Intel Xeon).", "Together these used 12 vCPU-hours."]}}